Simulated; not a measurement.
{"formula": "Sr2SiO4", "space_group": "Fddd", "property": "surface energy and band edges", "of": {"face": "(1 1 1)", "termination": "Sr, with O at 0.66 Å beneath it as cut"}, "method": {"name": "r²SCAN on a slab, with HSE06 for the band edges that are marked so", "program": "dft", "known_error": "In our tests on ten faces, ionisation energies were on average 0.4 eV off in HSE06 and 0.8 in r²SCAN, and up to 1.1 and 1.7 too low (MgO), and seven faces' affinities 0.3 and 0.4 eV off on average, and up to 0.9 and 1.2; the surface energy is untested."}, "notes": ["The cut breaks 14.2 Sr–O (2.48 to 2.56 Å) bonds per nm², for the two new faces together.", "The slab is bare and stoichiometric. A learned potential (PET-OMat) chose its cut and starting positions, from which r²SCAN relaxed it, with its middle held. A reconstruction may have been missed.", "The remaining notes are on the crystal's structure and ground state.", "The gap in r²SCAN is typically 20 to 30% too narrow, by our tests."], "caution": "The crystal's structure or ground state is in some doubt; see the notes after the results.", "structure": {"origin_choice": 2, "cell": {"a": 6.404, "b": 10.188, "c": 12.957}, "sites": [["Sr", "16f", 0.125, 0.4396, 0.125], ["Si", "8a", 0.125, 0.125, 0.125], ["O", "32h", 0.026, 0.2762, 0.4422]], "relaxed_in": "r²SCAN", "starting_structure": "a calculated one from the Open Quantum Materials Database", "slab": {"atoms": 56, "thickness_A": 20.0, "surface_cell": {"a": 6.02, "b": 7.23, "gamma": 103.6}}}, "values": {"surface_energy_J_per_m2": 0.76, "ionisation_energy_eV": 3.39, "electron_affinity_eV": -1.26, "ionisation_energy_hse06_eV": 4.12, "electron_affinity_hse06_eV": -1.55, "tensile_surface_stress_averaged_over_directions_N_per_m": 0.8, "outer_atoms_move_out_from_slab_middle_A": {"Sr": -0.12}}, "ground_state": {"method": "r²SCAN", "program": "dft", "energy_above_hull_meV_per_atom": 53, "magnetic_order": "none"}, "notes_on_the_results": {"notes": ["The slab's lowest empty level lies 1.6 eV below the crystal's conduction band. It isn't counted as a state of the face, since it is bound by under 0.7 eV, if at all, and so probably spreads into the vacuum.", "The remaining notes are on the crystal's structure and ground state.", "The crystal lies 53 meV per atom above another structure of this formula, one from the Materials Project in space group P2_1/c."]}, "run_times": {"this_property": ["The learned potential PET-OMat, first guess at the structure, which DFT may not use (14 atoms): 11 s on 4 vCPUs (AMD EPYC).", "The learned potential PET-OMat, screening and relaxations of candidate slabs, 3 runs (at most 128 atoms): from 61 s (1 face) to 14 min (14 faces) on 16 vCPUs (AMD EPYC), summing to 16 min.", "r²SCAN relaxation in a fixed cell, 6 runs (cell with vacuum): from 8 s (28 atoms, 9 k-points, 4 steps) to 32 s (56 atoms, 9 k-points, 5 steps) on 16 vCPUs (AMD EPYC), summing to 2.0 min.", "r²SCAN single point, 5 runs (cell with vacuum): from 16 s (42 atoms, 16 k-points) to 25 s (70 atoms, 12 k-points) on 16 vCPUs (AMD EPYC), summing to 97 s.", "r²SCAN single point, 7 runs: from 9 s (14 atoms, 4×4×4 k-mesh) to 34 s (42 atoms, 4 k-points, cell with vacuum) on 4 vCPUs (AMD EPYC), summing to 2.2 min.", "r²SCAN single point with band energies, 3 runs (cell with vacuum): from 29 s (42 atoms, 16 k-points, bands at 20 k-points) to 54 s (70 atoms, 12 k-points, bands at 16 k-points) on 16 vCPUs (AMD EPYC), summing to 2.0 min.", "r²SCAN single point with band energies, 2 runs (14 atoms, bands at 1 k-point): 6 s (3×3×3 k-mesh) and 6 s (32 k-points) on 4 vCPUs (AMD EPYC).", "HSE06 single point with band energies (14 atoms, 3×3×3 k-mesh, bands at 1 k-point): 7 s on 16 vCPUs (AMD EPYC).", "HSE06 single point, 3 runs (4 k-points, cell with vacuum): from 19 s (28 atoms) to 30 s (42 atoms) on 16 vCPUs (AMD EPYC), summing to 75 s.", "Together these used 6.3 vCPU-hours.", "These runs were for 3 cuts of its faces together."]}}